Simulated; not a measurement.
{"formula": "YScPt4In2", "space_group": "P-6m2", "property": "plasma frequency and Fermi velocity", "method": {"name": "r²SCAN", "program": "The DFT code and BoltzTraP2 26.3.1", "known_error": "In our tests on 28 metals, its plasma frequencies missed the measured ones by 13% in the median and were mostly too high, most of all in the magnets Fe and FeSn, at 1.7 and 2.6 times the measured."}, "notes": ["BoltzTraP2 interpolated the bands from 135 irreducible k-points. The sums over the Fermi surface are at 300 K, without spin–orbit coupling. The plasma frequency is Drude's, unscreened. All electrons are taken to have one mean free path λ, which isn't calculated. Correlations that make electrons heavier are left out."], "structure": {"cell": {"a": 4.512, "c": 8.817}, "sites": [["Y", "1a", 0, 0, 0], ["Sc", "1d", "1/3", "2/3", 0.5], ["Pt", "2g", 0, 0, 0.3465], ["Pt", "2h", "1/3", "2/3", 0.1646], ["In", "2i", "2/3", "1/3", 0.2585]], "relaxed_in": "r²SCAN", "starting_structure": "a calculated one from the Open Quantum Materials Database"}, "values": {"plasma_frequency_eV": 4.56, "rms_fermi_velocity_1e5_m_per_s": 5.23, "resistivity_times_mean_free_path_1e-16_ohm_m2": 13.9, "lowest_plasma_frequency_eV": 3.93, "highest_plasma_frequency_eV": 4.85, "resistivity_times_mean_free_path_along_best_axis_1e-16_ohm_m2": 12.4, "resistivity_times_mean_free_path_along_worst_axis_1e-16_ohm_m2": 18.7}, "ground_state": {"method": "r²SCAN", "program": "dft", "energy_above_hull_meV_per_atom": 22, "magnetic_order": "none"}, "notes_on_the_results": {"notes": ["The plasma frequency is 4.85 eV in the ab plane and 3.93 along c, with a root mean square of 4.56. On their own k-mesh, these sums have 0.57 states per eV and atom at the Fermi level.", "The resistivity times λ is 12.4 × 10⁻¹⁶ Ω m² in the ab plane and 18.7 along c, with a harmonic mean of 13.9."]}, "run_times": {"this_property": ["r²SCAN single point with band energies, 2 runs (8 atoms, 405 k-points): 18 s (bands at 56 k-points) and 28 s (bands at 135 k-points) on 4 vCPUs (AMD EPYC).", "r²SCAN single point with band energies (8 atoms, 405 k-points, bands at 320 k-points): 20 s on 16 vCPUs (AMD EPYC).", "BoltzTraP2, band interpolation and Boltzmann transport, 2 runs (8 atoms, 5 bands): 6 s (56 irreducible k-points) and 6 s (135 irreducible k-points) on 4 vCPUs (AMD EPYC).", "Together these used 9.2 vCPU-minutes."]}}